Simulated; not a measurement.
{"formula": "Cu7Au3Ga4", "space_group": "C2/m", "property": "relaxed structure and formation energy", "method": {"name": "r²SCAN", "program": "dft", "known_error": "On alloys and other crystals with few anions or none in our tests, it missed measured formation enthalpies by 0.05 eV per atom and volumes by 1.5% on average. Its competing phases and elements may have used any of our builds. Put on one zero, their energies agreed within 0.13 meV per atom in nine of ten, but about one magnetic run in fifty ended in another state."}, "notes": ["A learned potential took the relaxation's first steps, and DFT finished it. No distortion of lower symmetry was looked for, except any that an order of spins or orbitals brings, so the crystal may be unstable against one.", "The values with spin–orbit coupling rest on a further run, with no atom moved. All the others leave it out.", "The hull is built from a list of measured and predicted phases of these elements, in the same method. Most of those were relaxed by a learned potential and then loosely by DFT, which in a few left the potential's cell as it was.", "In our tests the cohesive energies of 22 transition metals missed by 0.4 eV per atom on average, and a compound carries its elements' errors in proportion.", "The states at the Fermi level are averaged over about 0.1 eV.", "A label such as Cu1 counts that element's sites, in the structure's order.", "The formation energy is relative to fcc Cu, fcc Au and α-Ga.", "Our list of phases has no other structure of this formula, so none was compared."], "structure": {"cell": {"a": 12.295, "b": 4.071, "c": 9.821, "beta": 127.1}, "sites": [["Cu", "2a", 0, 0, 0], ["Cu", "4i", 0.1819, 0, 0.9234], ["Cu", "4i", 0.3412, 0, 0.5068], ["Cu", "4i", 0.4418, 0, 0.0877], ["Au", "2c", 0, 0, 0.5], ["Au", "4i", 0.2927, 0, 0.7416], ["Ga", "4i", 0.0754, 0, 0.2945], ["Ga", "4i", 0.3509, 0, 0.2558]], "relaxed_in": "r²SCAN", "before_relaxation": {"source": "a calculated one from the Alexandria database", "space_group": "C2/m", "cell": {"a": 12.521, "b": 4.122, "c": 9.942, "beta": 127.36}, "sites": [["Cu", "2a", 0, 0, 0], ["Cu", "4i", 0.1815, 0, 0.9237], ["Cu", "4i", 0.3399, 0, 0.5073], ["Cu", "4i", 0.4424, 0, 0.0894], ["Au", "2c", 0, 0, 0.5], ["Au", "4i", 0.2928, 0, 0.7428], ["Ga", "4i", 0.0754, 0, 0.2952], ["Ga", "4i", 0.3519, 0, 0.257]]}}, "values": {"formation_energy_eV_per_atom": -0.073, "energy_above_hull_meV_per_atom": 58, "cohesive_energy_eV_per_atom": 3.56, "band_gap_eV": 0.0, "states_at_fermi_level_per_eV_per_atom": 0.28, "unenhanced_sommerfeld_coefficient_mJ_per_K2_per_mol_of_atoms": 0.65, "density_g_per_cm3": 11.14, "volume_Å3_per_atom": 14.0, "magnetic_order": "none", "formation_energy_with_spin_orbit_eV_per_atom": -0.079, "band_gap_with_spin_orbit_eV": 0.0, "states_at_fermi_level_with_spin_orbit_per_eV_per_atom": 0.28, "dimensions_of_bonding": 3, "is_polar": false, "nearest_neighbours_Å": {"Cu–Ga": 2.45, "Cu–Cu": 2.48, "Cu–Au": 2.62, "Au–Ga": 2.68}, "neighbours": {"Cu1": "2 Ga at 2.45 Å, 6 Cu (4 at 2.48 and 2 at 2.76 Å) and 4 Au at 3.05 Å", "Cu2": "6 Cu at 2.48 to 2.76 Å, 4 Ga (1 at 2.53, 2 at 2.56 and 1 at 2.61 Å) and 1 Au at 2.82 Å", "Cu3": "5 Ga (4 at 2.54 to 2.61 and 1 at 3.02 Å), 5 Au (1 at 2.71, 2 at 2.82 and 2 at 2.85 Å) and 2 Cu at 2.97 Å", "Cu4": "6 Cu at 2.48 to 2.83 Å, 3 Ga (1 at 2.49 and 2 at 2.63 Å) and 2 Au at 2.62 and 2.72 Å", "Au1": "6 Ga (2 at 2.68 and 4 at 2.82 Å), 4 Cu at 2.85 Å and 2 Au at 2.88 Å [distorted cuboctahedron]", "Au2": "8 Cu at 2.62 to 3.05 Å, 4 Ga (2 at 2.70 and 2 at 2.76 Å) and 1 Au at 2.88 Å", "Ga1": "7 Cu at 2.45 to 2.63 Å and 3 Au (1 at 2.68 and 2 at 2.76 Å)", "Ga2": "6 Cu (5 at 2.49 to 2.61 and 1 at 3.02 Å) and 4 Au (2 at 2.70 and 2 at 2.82 Å)"}, "shortest_distances_of_other_pairs_Å": {"Ga–Ga": 3.26}, "lowest_mixture_of_other_formulas": [{"formula": "Cu3Ga", "space_group": "P6_3/mmc", "share_of_atoms": 0.476, "formation_energy_eV_per_atom": -0.105, "structure_is_from": "the Materials Project"}, {"formula": "AuGa", "space_group": "Pnma", "share_of_atoms": 0.333, "formation_energy_eV_per_atom": -0.219, "structure_is_from": "the Materials Project"}, {"formula": "Cu3Au", "space_group": "Pm-3m", "share_of_atoms": 0.191, "formation_energy_eV_per_atom": -0.041, "structure_is_from": "the Materials Project"}], "energy_above_that_mixture_meV_per_atom": 58}, "notes_on_the_results": {"notes": ["No lower state came from starting with parallel spins."]}, "run_times": {"relaxation_and_ground_state": ["The learned potential PET-MAD, first guess at the structure, which DFT may not use (14 atoms): 19 s on 4 vCPUs (AMD EPYC).", "r²SCAN single point, 2 runs (14 atoms): 28 s (48 k-points, spin-polarised) and 31 s (180 k-points, light settings) on 4 vCPUs (Intel Xeon).", "r²SCAN single point, 3 runs (14 atoms): from 8 s (180 k-points, spin-polarised, light settings) to 26 s (450 k-points) on 16 vCPUs, summing to 55 s.", "r²SCAN relaxation, 2 runs (14 atoms, 5 steps): 11 s (200 k-points) and 36 s (450 k-points) on 16 vCPUs.", "r²SCAN single point with band energies (14 atoms, 225 k-points, bands at 347 k-points): 27 s on 16 vCPUs (AMD EPYC).", "r²SCAN single point with density of states (14 atoms, 108 k-points, 864-point k-mesh for the density of states): 28 s on 16 vCPUs (Intel Xeon).", "r²SCAN+SOC single point with density of states (14 atoms, 108 k-points, 864-point k-mesh for the density of states): 1.9 min on 16 vCPUs (Intel Xeon).", "Together these used 77 vCPU-minutes."]}}